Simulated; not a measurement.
{"material": "amorphous C₄₈B₄₂H₁₀ at 1.727 g/cm³", "nominal_atomic_percent": {"B": 42.0, "C": 48.0, "H": 10.0}, "how_its_cells_were_made": "Learned potentials (NEPs) cooled 6 melts of about 110 atoms (starting temperature 3200 to 3500 K) at 7 to 30 K/ps, at the stated density. Of several coolings of each, the amorphous one of lowest energy was annealed by the learned potential PET-MAD. The amorphous ones were 6 from NEP89. VASP, in r²SCAN+rVV10 without spin, then relaxed each glass's atoms at 0 K. Springs hindered gas molecules from forming while it was hot. The density is an input. So fast a quench leaves far more dangling bonds than a real film has, and the composition may really crystallise or unmix.", "cells": 6, "density": {"method": "It's an input.", "g_per_cm3": 1.73}, "pressure": {"method": "The static pressure at that density, in r²SCAN+rVV10 by our DFT code.", "known_error": "It was within 1.5 GPa of VASP's in 19 films. It depends on the quench, and isn't a prediction of a deposited film's stress.", "gpa": -4.3}, "thermal_conductivity": {"method": "Calculated by the harmonic theory of Allen and Feldman, in r²SCAN+rVV10 without spin, by our plane-wave PAW DFT code. That relaxed each cell's atoms again at its volume, to 0.003 eV/Å, and found its force constants by perturbation theory, at 500 eV and the k-point (¼, ¼, ¼). They were interpolated to 4×4×4 wavevectors. The long-ranged forces of the Born charges are left out in every cell, where the filled and empty levels at that k-point, which may be a defect's, lie within 0.5 eV, and the levels there are smeared by 0.05 eV. A mode's diffusivity sums its couplings to the others by the heat flux, and we gave that sum's delta function a Gaussian's standard deviation of 2.1 to 2.2 meV, which is four spacings of the lower half of the modes. The modes have Bose–Einstein statistics, and the structure is frozen at every temperature. Anharmonicity, the long free paths of sound waves, any electrons' heat and a film's interfaces are left out.", "known_error": "It failed its check, and can read far too low. For 17 films of silicon nitride, silicon and carbon at room temperature, it gave a median 0.7 of the measured value, and 0.4 to 1.0 for eight in ten. It told them apart no better than one constant does. Hydrogenated silicon came out at a third of the measured value, and a bulk diamond-like carbon at under a tenth. Three carbon films read 0.8 to 1.5 at room temperature, and 0.4 to 0.9 at 100 K.", "numerical_tests": "In tests on ten networks' cells, more k-points moved the value at 300 K by 1% or less, and the Born charges' forces by up to 3%. Twice the atoms raised silicon's by 11%. VASP's force constants, with our own sum, agreed within about 1% in one cell.", "cautions": ["Some of these results are doubtful; see the notes after them."], "at_300_k_w_per_m_k": 1.29, "its_standard_error_over_the_cells": 0.02, "by_cell_at_300_k_w_per_m_k": {"1": 1.34, "2": 1.32, "3": 1.29, "4": 1.26, "5": 1.28, "6": 1.22}, "thermal_diffusivity_at_300_k_mm2_per_s": 0.721, "by_temperature_w_per_m_k": {"100 K": 0.383, "150 K": 0.654, "200 K": 0.905, "250 K": 1.12, "300 K": 1.29, "400 K": 1.53, "500 K": 1.68, "600 K": 1.78}, "notes_on_the_results": {"cautions": ["In cells 1, 2, 3, 4 and 5, halving or doubling the Gaussian changes the value at 100 K by 11 to 18%."]}}, "minimum_thermal_conductivity": {"method": "Cahill and Pohl's formula, for comparison, with the speeds of sound from Voigt's averages of VASP's r²SCAN+rVV10 elastic constants. For those a learned potential proposed how the ions follow a strain.", "known_error": "For 17 films, the value at 300 K was a median 0.75 of the measured one, and 0.55 to 1.5 for eight in ten. It told them apart no better than one constant does.", "longitudinal_and_transverse_speeds_km_per_s": [10.3, 6.01], "at_300_k_w_per_m_k": 1.7, "at_high_temperature_w_per_m_k": 2.7}, "thermodynamics": {"method": "Our harmonic sums over the same r²SCAN+rVV10 modes of our DFT code, at constant volume.", "known_error": "They weren't checked against measurements. They leave out anharmonicity, expansion, the glass transition and the configurational entropy.", "heat_capacity_j_per_g_k": {"100 K": 0.202, "150 K": 0.403, "200 K": 0.621, "250 K": 0.836, "300 K": 1.03, "400 K": 1.36, "500 K": 1.6, "600 K": 1.77}, "vibrational_entropy_at_300_k_j_per_k_and_mole_of_atoms": 7.21, "zero_point_energy_mev_per_atom": 150.0}, "vibrations": {"method": "Our sums over the same harmonic r²SCAN+rVV10 modes and Allen–Feldman diffusivities of our DFT code, with the cells pooled. A participation ratio is 1 where all atoms share a mode's energy equally.", "known_error": "They weren't checked against measurements. In four cells of various glasses, VASP's wavenumbers agreed within about 5 cm⁻¹ (root mean square). So small a cell describes the lowest band poorly, and overstates a localised mode's participation ratio.", "columns": ["per cent of the modes", "their mean diffusivity in mm²/s", "per cent of the conductivity at 300 K", "their mean participation ratio at Γ"], "by_wavenumber_per_cm": {"0 to 200": [5.4, 1.325, 22.3, 0.36], "200 to 400": [13.9, 0.857, 32.1, 0.44], "400 to 600": [18.5, 0.702, 26.4, 0.47], "600 to 800": [18.0, 0.535, 13.6, 0.44], "800 to 1000": [15.3, 0.326, 4.2, 0.32], "1000 to 1200": [15.4, 0.16, 1.2, 0.26], "1200 to 1400": [7.8, 0.051, 0.1, 0.1], "1400 to 1600": [2.1, 0.005, 0.0, 0.03], "1600 to 1800": [0.2, 0.0, 0.0, 0.02], "1800 to 2000": [0.2, 0.0, 0.0, 0.01], "2200 to 2400": [0.1, 0.0, 0.0, 0.01], "2400 to 2600": [0.2, 0.0, 0.0, 0.01], "2600 to 2800": [0.3, 0.0, 0.0, 0.01], "2800 to 3000": [1.4, 0.0, 0.0, 0.01], "3000 to 3200": [1.2, 0.0, 0.0, 0.01], "3200 to 3400": [0.2, 0.0, 0.0, 0.01]}}, "run_times": ["r²SCAN+rVV10 relaxation, perturbation theory and Allen–Feldman sums in our DFT code, 6 runs (108 to 111 atoms): 329 to 496 s each on 16 vCPUs (AMD EPYC)."]}